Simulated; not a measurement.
{"property": "XPS core-level shifts at a defect", "host": "α-Al₂O₃", "formula": "Al2O3", "space_group": "R-3c", "defect": "Ga on a site of Al next to Mg on a site of Al", "symbol": "Ga_Al–Mg_Al(-1)", "charge": -1, "series": ["Core-level shifts of Mg in α-Al₂O₃", "Core-level shifts of Ga in α-Al₂O₃", "Core-level shifts of the host's atoms around a guest on a site of Al next to Mg on a site of Al in α-Al₂O₃"], "method": "Every value is calculated by DFT, and not measured, in the plane-wave PAW program VASP 6.6.1. The cell has 190 sites, on a lattice from r²SCAN in our DFT code, with one mean-value k-point, a cutoff of 410 eV, a finer grid for the density than usual and the PAW files Al_GW, Ga_d_GW, Mg_GW and O. The start is the lowest state of this charge in an earlier search of many sites, shapes and spins, in r²SCAN and HSE06. Its relaxation is in the meta-GGA r²SCAN, as a closed shell. That state's bonds, charges and core levels are used to choose at most three atoms, within 5.5 Å of the defect. On that structure, r²SCAN, the screened hybrid HSE06 and the GGA PBEsol give each one's binding energy as the difference of two total energies (ΔSCF), without and with a whole core hole. Its electron leaves the cell, the valence electrons relax, and the atoms and the other core electrons are held. The hole has no spin, and there is no spin–orbit coupling. Such an energy holds a constant of the PAW file, so only its shift is given, from a reference in the same supercell. Our own code aligns each cell with the perfect one by its far atoms' core levels, and takes out the potential of a charged defect's images, as Kumagai and Oba's point charges (Phys. Rev. B 89, 195205) in the crystal's calculated static permittivity. Bader charges are from critic2, with the smooth valence density summed in the whole density's basins, so they can differ from all-electron ones. The warm-ups start from neutral atoms' density, which in a charged cell draws a harmless warning from VASP's mixer (BRMIX).", "definitions": "A positive shift is to a higher binding energy. It's that between two peaks of one sample, with one Fermi level, in the limit of few defects. A defect that moves the Fermi level also moves all the peaks together, which isn't counted. A charged defect's own potential is counted, with no screening by free carriers or by a nearby defect of the other sign. The initial-state part is from the Kohn–Sham core level in the ground state, and the screening part is the rest, which is negative where the electrons screen the hole better than at the reference. The final state is the one that an SCF with a closed shell reached, and there are no satellites, widths or intensities. Few atoms lie beside a dilute defect, so a shift doesn't show that its peak could be seen. A small v is a vacancy.", "lab_check": "This method missed its lab check, whose mark was a mean miss of 25%. On 36 shifts of a host's atom with one or two known bonds changed, r²SCAN's mean miss was 0.63 eV, or 56% of the measured shifts' mean size (59% in HSE06 and 52% in PBEsol). Of the 34 that were measured at 0.3 eV or more, it gave 33 the right sign and 1 almost no shift, but it gave the smaller shift of Si–H in silicon the wrong sign. All are lines of O, C, Si, Ge or As, so no metal's line was checked, and none was measured at a lone defect in a bulk crystal. They are of the same bond at a surface, at an interface or in a film, where its strain, screening and charge differ. Our shift was too large in 13 of the 14 where our defect was charged (mostly O–H), and too small in 15 of the 22 where it was neutral. On 6 shifts between two forms of a guest, mostly in heavily doped or implanted samples, r²SCAN's mean miss was 2.55 eV (89%), with every sign right. Most of that miss is from two shifts in SiO₂ between forms of opposite charge, which it made about 2.5 times too large.", "known_error": "In our tests in r²SCAN, a cell about twice as large moved 35 shifts at 16 charged defects by a mean 0.02 eV (1.5% of their mean size) and at most 0.08, and 12 shifts at 6 neutral ones by a mean 0.04 eV (6%) and at most 0.15, at a deep defect in silicon. A cutoff of 600 eV with harder PAW files for the light elements moved 20 shifts by a mean 0.01 eV (0.7%). Like atoms' core levels in the perfect cells differ by up to 0.04 eV, and mostly by under 0.01, so a shift of under 0.1 eV means little. Searching 61 defects again, with three times the random moves, found a lower state at 7 of their 183 stable charges (4%).", "notes": ["In our test on one pair of gas molecules, the frozen core of this PAW file for Mg made the Mg 2p shift 13% larger than all-electron ΔSCF's in PySCF."], "lines": [{"line": "Mg 2p", "atom": "Mg1", "which": "the defect's own Mg", "neighbours_in_r²SCAN": "6 O at 1.94 to 2.09 Å", "Bader_charge_in_r²SCAN_e": 1.67, "against": "the line of Mg_Al(-1) in the same crystal", "shift_eV": {"r²SCAN": 0.01, "HSE06": 0.02, "PBEsol": 0.01}, "agreement_between_methods": "The three methods agree that it's within 0.1 eV of zero. They span 0.01 eV.", "parts_in_r²SCAN_eV": {"initial_state": 0.02, "screening": -0.01}, "alignment_and_images_included_in_r²SCAN_eV": 0.01, "reference_sites_in_r²SCAN": [{"neighbours": "6 O at 1.95 to 2.09 Å", "Bader_charge_e": 1.66}]}, {"line": "Ga 2p", "atom": "Ga2", "which": "the defect's own Ga", "neighbours_in_r²SCAN": "6 O at 1.87 to 2.10 Å", "Bader_charge_in_r²SCAN_e": 1.98, "against": "the line of Ga_Al(0) in the same crystal", "shift_eV": {"r²SCAN": -0.5, "HSE06": -0.5, "PBEsol": -0.49}, "agreement_between_methods": "The three methods agree on the sign. They span 0.01 eV, or 2% of their mean size.", "parts_in_r²SCAN_eV": {"initial_state": -0.51, "screening": 0.01}, "alignment_and_images_included_in_r²SCAN_eV": -0.36, "reference_sites_in_r²SCAN": [{"neighbours": "6 O at 1.90 to 2.05 Å", "Bader_charge_e": 1.98}]}, {"line": "O 1s", "atom": "O8", "which": "the O whose bonds the defect changes most, or one of several such, which is on or near a site of its own, 1.9 Å from the nearest part of the defect", "neighbours_in_r²SCAN": "2 Al at 1.80 to 1.88 Å, 1 Mg at 1.95 Å and 1 Ga at 2.00 Å", "Bader_charge_in_r²SCAN_e": -1.58, "against": "the line of O in the perfect crystal", "shift_eV": {"r²SCAN": -1.0, "HSE06": -0.99, "PBEsol": -0.97}, "agreement_between_methods": "The three methods agree on the sign. They span 0.03 eV, or 3% of their mean size.", "parts_in_r²SCAN_eV": {"initial_state": -0.93, "screening": -0.07}, "alignment_and_images_included_in_r²SCAN_eV": -0.35, "reference_sites_in_r²SCAN": [{"neighbours": "4 Al at 1.86 to 1.97 Å", "Bader_charge_e": -1.68}]}], "structure_in_r²SCAN": {"shape": "One Mg lies on a 6-fold site of Al, with 6 O at 1.94 to 2.09 Å. One Ga lies on a 6-fold site of Al, with 6 O at 1.87 to 2.10 Å. Those two atoms are 2.79 Å apart.", "largest_force_eV_per_Å": 0.03, "triplet_above_the_closed_shell_at_this_structure_and_k_point_eV": 7.35, "nearest_and_most_shifted_atoms": {"columns": "atom, x, y and z (Å from the defect's middle), Bader charge (e), and initial-state shift (eV; Al 2p, Ga 2p, Mg 2p and O 1s) from its own site in the perfect crystal, or for one of the defect's own atoms from its reference", "rows": ["Mg1 -0.003 1.362 -0.302 +1.67 +0.02", "Ga2 0.003 -1.362 0.302 +1.98 -0.51", "O3 -0.779 0.104 1.170 -1.55 -0.66", "O4 1.724 -1.517 1.112 -1.58 -0.15", "O5 -0.955 -2.821 1.106 -1.58 -0.15", "O6 0.998 2.819 -1.110 -1.66 -0.97", "O7 -1.772 1.482 -1.109 -1.66 -0.98", "O8 0.771 -0.216 -1.146 -1.58 -0.93", "O9 -1.496 -1.413 -1.110 -1.61 -0.40", "O10 1.501 1.363 1.148 -1.67 -0.88", "O11 -0.766 2.660 1.150 -1.67 -0.92", "O12 0.754 -2.719 -1.107 -1.62 -0.50", "Al13 -0.006 1.365 2.371 +2.52 -0.58", "Al14 0.016 -1.406 -2.390 +2.52 -0.50", "Al15 -2.361 2.710 0.252 +2.52 -0.46", "Al16 2.356 2.714 0.249 +2.52 -0.46"]}, "references": {"Ga_Al(0)": "One Ga lies on a 6-fold site of Al, with 6 O at 1.90 to 2.05 Å.", "Mg_Al(-1)": "One Mg lies on a 6-fold site of Al, with 6 O at 1.95 to 2.09 Å."}, "primitive_cell_Å": ["-4.7596 0.0000 0.0000", "2.3798 -4.1219 0.0000", "-2.3798 1.3740 4.3321"], "supercell_matrix": [[-2, -3, -1], [0, 2, -1], [3, 0, -1]], "nearest_image_Å": 12.7}, "run_times": ["r²SCAN relaxation in VASP, with core levels and a triplet's single point, 3 runs (190 atoms): 496 to 808 s each on 16 vCPUs (AMD EPYC, Intel Xeon).", "r²SCAN relaxation of the perfect cell in VASP, with core levels (190 atoms): 185 s on 16 vCPUs (Intel Xeon).", "r²SCAN single point in VASP, and its Bader charges in critic2, 4 runs (190 atoms): 346 to 488 s each on 16 vCPUs (AMD EPYC, Intel Xeon).", "r²SCAN single points without a core hole and with each, in VASP, from a semilocal warm-up, 4 runs (190 atoms): 357 to 1,070 s each on 16 vCPUs (AMD EPYC, Intel Xeon).", "HSE06 single point without a core hole, in VASP, from a semilocal warm-up, 4 runs (190 atoms): 898 to 1,348 s each on 16 vCPUs (AMD EPYC, Intel Xeon).", "HSE06 single point with a core hole, in VASP, from a semilocal warm-up, 6 runs (190 atoms): 961 to 1,227 s each on 16 vCPUs (AMD EPYC, Intel Xeon).", "PBEsol single points without a core hole and with each, in VASP, from a semilocal warm-up, 4 runs (190 atoms): 266 to 445 s each on 16 vCPUs (AMD EPYC, Intel Xeon).", "PBEsol single point without a core hole, in VASP, from a semilocal warm-up (190 atoms): 137 s on 16 vCPUs (AMD EPYC)."]}